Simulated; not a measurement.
{"formula": "Sc3Se2S2", "space_group": "C2/m", "property": "surface energy and work function", "of": {"face": "(1 0 0)", "termination": "half a plane of Sc, with SeS at 1.53 Å beneath it as cut"}, "method": {"name": "r²SCAN on a slab", "program": "dft", "known_error": "In our r²SCAN tests, work functions were 0.2 eV too low on average and up to 0.7 (37 faces of 16 crystals), and five elements' mean surface energies within 21% of measurement; compounds' are untested."}, "notes": ["The surface stress is rough: in our test on one face of a metal, it went from 0.8 to 1.9 N/m with the mesh and the thickness.", "The cut leaves half of one plane on each side, and a face that ends in a whole plane can have very different values.", "The cut breaks 8.2 Sc–S (2.62 Å) and 4.1 Sc–Se (2.67 Å) bonds per nm², for the two new faces together.", "The slab is bare and stoichiometric. A learned potential (PET-OMat) chose its cut and starting positions, from which r²SCAN relaxed it. A reconstruction may have been missed, and no other thickness was tried."], "values": {"surface_energy_J_per_m2": 0.86, "work_function_eV": 2.28, "tensile_surface_stress_averaged_over_directions_N_per_m": -0.4, "outer_atoms_move_out_from_slab_middle_A": {"Sc": -0.53}}, "structure": {"cell": {"a": 12.345, "b": 3.723, "c": 6.575, "beta": 99.48}, "sites": [["Sc", "2a", 0, 0, 0], ["Sc", "4i", 0.2448, 0, 0.7498], ["Se", "4i", 0.1234, 0, 0.3737], ["S", "4i", 0.3726, 0, 0.1114]], "relaxed_in": "r²SCAN", "starting_structure": "a calculated one from the Alexandria database", "slab": {"atoms": 42, "thickness_A": 18.3, "surface_cell": {"a": 7.45, "b": 7.56, "gamma": 60.5}}}, "ground_state": {"method": "r²SCAN", "program": "dft", "energy_above_hull_meV_per_atom": 3, "magnetic_order": "none"}, "run_times": {"this_property": ["The learned potential PET-OMat, first guess at the structure, which DFT may not use (7 atoms): 11 s on 4 vCPUs (AMD EPYC).", "The learned potential PET-OMat, screening and relaxations of candidate slabs, 3 runs (at most 112 atoms): from 48 s (1 face) to 2.1 min (16 faces) on 16 vCPUs (AMD EPYC), summing to 3.8 min.", "r²SCAN relaxation in a fixed cell, 3 runs (cell with vacuum): from 22 s (14 atoms, 60 k-points, 4 steps) to 70 s (42 atoms, 25 k-points, 6 steps) on 16 vCPUs, summing to 2.6 min.", "r²SCAN single point, 6 runs: from 19 s (14 atoms, 135 k-points, cell with vacuum) to 77 s (42 atoms, 64 k-points, cell with vacuum) on 16 vCPUs, summing to 4.5 min.", "Together these used 2.9 vCPU-hours.", "These runs were for 3 cuts of its faces together."]}}